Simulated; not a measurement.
{"formula": "Pb2MnTeO6", "space_group": "Fm-3m", "property": "magnetic ground state among collinear orders", "method": {"name": "r²SCAN+U (U = 1.7 eV on Mn)", "program": "dft", "known_error": "On oxides and halides with a U in our tests, it told rightly whether a magnet has a net moment or is an antiferromagnet in 158 of 184, missed measured ordered moments by 0.3 μB on average, and gave an order to 10 of 11 that really have none. Its competing phases and elements may have used one too. Put on one zero, their energies agreed within 0.13 meV per atom in nine of ten, but about one magnetic run in fifty ended in another state."}, "notes": ["The moments are spins alone, and a site's is that within a sphere whose radius is about 0.4 of its atom's shortest bond.", "The values with spin–orbit coupling rest on a further run, with no atom moved and the spins started along c. All the others leave it out.", "In our tests on oxides, the gap in r²SCAN with a U missed measured ones by 0.5 eV on average, and was about as often too wide as too narrow.", "With spin–orbit coupling a gap in r²SCAN+U is usually too narrow, so it needn't be nearer the real one than the gap without."], "caution": "Some of these results are doubtful; see the notes after them.", "values": {"magnetic_order": "antiferromagnetic", "kind_of_order_is_decided_in_this_method": true, "net_moment_μB_per_formula_unit": 0.0, "site_moments_μB": {"Mn": [4.17, -4.17]}, "with_spin_orbit": {"sizes_of_spin_moments_μB": {"Mn": 4.16}}, "without_it_on_the_same_k_points": {"sizes_of_spin_moments_μB": {"Mn": 4.17}}, "list_of_orders": [{"order": "the ground state's order (spins opposed in 2/3 of the Mn–Mn pairs at 5.73 Å)", "energy_meV_per_magnetic_atom": -39}, {"order": "spins opposed in half of the Mn–Mn pairs at 5.73 Å", "energy_meV_per_magnetic_atom": -27}, {"order": "parallel spins", "energy_meV_per_magnetic_atom": 0}]}, "structure": {"cell": {"a": 8.099}, "sites": [["Pb", "8c", 0.25, 0.25, 0.25], ["Mn", "4a", 0, 0, 0], ["Te", "4b", 0.5, 0.5, 0.5], ["O", "24e", 0.262, 0, 0]], "relaxed_in": "r²SCAN+U (U = 1.7 eV on Mn)", "starting_structure": "a calculated one from the Open Quantum Materials Database"}, "ground_state": {"method": "r²SCAN+U", "program": "dft", "energy_above_hull_meV_per_atom": 27}, "notes_on_the_results": {"notes": ["By their coarse meshes of k-points, the list's energies can be several meV off.", "Spins are opposed in 2/3 of the Mn–Mn pairs at 5.73 Å and in none at 8.10 Å. The spins form alternating (100) layers, 4.0 Å apart.", "This is the lowest state found from three collinear starts. The list's distances and energies, per Mn, are from rougher runs with fewer k-points, on the structure relaxed from parallel spins. With the two compared states relaxed and with the full k-points, this state lies 40 meV per Mn below parallel spins."]}}